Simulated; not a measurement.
{"material": "monolayer Bi₂Se₃ on Pt(100)", "family": "contacts to monolayer semiconductors", "design": {"channel": "Bi2Se3", "contact": "Pt", "face": "(100)"}, "system": "monolayer Bi₂Se₃ on Pt(100)", "channel": "Bi₂Se₃", "contact": "Pt", "contact_structure": "fcc", "contact_face": "(100)", "method": "One unstrained sheet on a slab of the contact, relaxed in r²SCAN+rVV10 by our DFT code, with 0.1 eV of Gaussian smearing, from a structure that the learned potential PET-MAD had chosen and relaxed. The Fermi level and the electrostatic potential are from r²SCAN+rVV10 single points in our DFT code. The work of separation is from r²SCAN+rVV10 single points on the whole and its two parts, in our DFT code. The free sheet's HSE06 band edges, from our DFT code, with spin–orbit shifts from HSE06 runs with and without the coupling in our DFT code, are placed by the electrostatic potential at the sheet's innermost atoms. The values are the cells' weighted mean. The check against measurements used spin–orbit shifts from r²SCAN+rVV10 in VASP, and wasn't repeated with the shifts that are used here.", "check_against_measurements": {"summary": "Against published spectra of 18 monolayers on clean conductors (such as those of Bruix et al.), hole barriers were 0.20 eV off (root mean square, and 0.64 at worst), and the change from one channel to another 0.13 eV off, while three monolayer transistors' electron barriers (Xing et al. and Liu et al.) were 0.16 to 0.63 eV under the calculated ones. The change from one contact to another is much less sure: in those spectra it was 0.23 eV off, no better than predicting no change (0.20), and in devices, mostly of thicker flakes that were calculated as one sheet, it was 0.34 eV off against 0.42, a gain that rests on one laboratory's series, with only 5 of 14 large calculated changes measured at half their size or more. One more measured contact gave no result, as its relaxation didn't settle. A later comparison, with one spectrum each of MoSSe, WSSe, PtTe₂, phosphorene, arsenene and PbI₂ (such as that of Sakano et al.), was worse: their hole barriers were 0.38 eV off (0.73 for phosphorene), and a change of channel 0.41 eV, against 0.73 for predicting none. Beyond those, only the dichalcogenides of Mo and W, PtSe₂, InSe and GaSe were compared. The other properties, the metallic compounds and most of the other contacts weren't.", "properties": {"electron barrier": {"bar": "missed, with an error of 0.23 eV in a change of contact in spectra, against 0.20 for predicting no change, though it met the bar in devices and, over all the spectra, for a change of channel", "least_change_taken_as_resolved": "0.45 eV"}, "hole barrier": {"bar": "missed, with an error of 0.23 eV in a change of contact in spectra, against 0.20 for predicting no change, though it met the bar in devices and, over all the spectra, for a change of channel", "least_change_taken_as_resolved": "0.45 eV"}}, "failed": {"a barrier's change between two contacts, against spectra": "an error in a change of 0.23 eV, against a bar of 0.40 and 0.20 for predicting no change, though it beat that against devices"}}, "limits": "This is an ideal, clean and static contact to an undoped sheet, unlike a metal that is evaporated straight onto one. The free sheet's edges are moved rigidly, which leaves out the contact's screening of the gap and the mixing of their states. Barriers read from transistors can be far lower. Only pure Fe, Co and Ni have spin, and no charge density wave is looked for, though a contact's free top layer can relax into one. The sheet can shift one thin slab's work function by up to about 0.3 eV.", "caution": "Some of these results are doubtful; see the notes after them.", "definitions": "The electron barrier is the sheet's conduction edge less the Fermi level, and the hole barrier the Fermi level less its valence edge. The spacing is between the two facing planes of atoms. The work of separation parts the two without letting either relax.", "free_sheet": {"structure": "quintuple layer", "lattice_A": [4.129, 4.129], "ionisation_energy_eV": 6.283, "electron_affinity_eV": 5.511}, "values": {"electron_barrier_eV": -0.575, "hole_barrier_eV": 1.346, "work_function_of_slab_underside_eV": 5.786, "vacuum_level_change_on_adding_sheet_eV": -0.752, "rigid_work_of_separation_J_per_m2": 2.368, "spacing_between_outer_planes_A": 2.112}, "cells": [{"contact_thickness": "5 planes", "contact_strains": [0.0309, -0.008], "area_A2": 118.14, "weight": 0.5, "values": {"electron_barrier_eV": -0.568, "hole_barrier_eV": 1.339, "work_function_of_slab_underside_eV": 5.78, "vacuum_level_change_on_adding_sheet_eV": -0.741, "rigid_work_of_separation_J_per_m2": 2.356, "spacing_between_outer_planes_A": 2.122}, "largest_force_eV_per_A": 0.084, "structure_from_learned_potential": {"cell_A": [[8.259, 0.0, 0.0], [0.0, 14.305, 0.0], [0.0, 0.0, 31.104]], "symbols": ["Bi", "Bi", "Se", "Se", "Se", "Bi", "Bi", "Se", "Se", "Se", "Bi", "Bi", "Se", "Se", "Se", "Bi", "Bi", "Se", "Se", "Se", "Bi", "Bi", "Se", "Se", "Se", "Bi", "Bi", "Se", "Se", "Se", "Bi", "Bi", "Se", "Se", "Se", "Bi", "Bi", "Se", "Se", "Se", "Pt", "Pt", "Pt", "Pt", "Pt", "Pt", "Pt", "Pt", "Pt", "Pt", "Pt", "Pt", "Pt", "Pt", "Pt", "Pt", "Pt", "Pt", "Pt", "Pt", "Pt", "Pt", "Pt", "Pt", "Pt", "Pt", "Pt", "Pt", "Pt", "Pt", "Pt", "Pt", "Pt", "Pt", "Pt", "Pt", "Pt", "Pt", "Pt", "Pt", "Pt", "Pt", "Pt", "Pt", "Pt", "Pt", "Pt", "Pt", "Pt", "Pt", "Pt", "Pt", "Pt", "Pt", "Pt", "Pt", "Pt", "Pt", "Pt", "Pt", "Pt", "Pt", "Pt", "Pt", "Pt", "Pt", "Pt", "Pt", "Pt", "Pt", "Pt", "Pt", "Pt", "Pt", "Pt"], "positions_A": [[5.994, 5.751, 22.572], [8.062, 7.08, 18.698], [5.956, 8.102, 20.523], [6.04, 5.828, 17.13], [8.105, 6.996, 24.104], [10.187, 5.775, 22.582], [12.111, 6.882, 18.578], [10.15, 8.336, 20.414], [9.926, 5.763, 16.908], [12.221, 6.966, 24.081], [8.06, 9.321, 22.514], [10.242, 10.541, 18.443], [8.073, 11.649, 20.328], [8.083, 9.319, 17.037], [10.126, 10.558, 23.999], [5.994, 12.888, 22.389], [8.078, 14.124, 18.66], [6.059, 15.209, 20.405], [6.101, 12.636, 16.744], [8.098, 14.059, 23.95], [12.202, 9.412, 22.423], [14.164, 10.521, 18.626], [12.23, 11.706, 20.476], [12.256, 9.064, 16.8], [14.264, 10.544, 24.019], [10.148, 12.912, 22.393], [12.22, 14.49, 17.145], [10.114, 15.237, 20.388], [9.57, 12.784, 16.192], [12.198, 14.037, 23.962], [8.084, 16.392, 22.315], [10.127, 17.778, 18.654], [8.116, 18.88, 20.571], [8.102, 16.593, 17.101], [10.169, 17.661, 23.972], [12.219, 16.491, 22.45], [14.353, 17.786, 18.754], [12.241, 18.894, 20.638], [12.314, 17.232, 16.764], [14.261, 17.585, 23.994], [5.496, 11.352, 14.719], [5.506, 8.548, 14.758], [5.54, 5.717, 14.763], [5.534, 2.87, 14.732], [5.526, 0.099, 14.846], [2.782, 11.367, 14.742], [2.697, 8.55, 14.738], [2.824, 5.731, 14.738], [2.688, 2.86, 14.711], [2.742, 0.039, 14.774], [-0.032, 11.327, 14.716], [-0.028, 8.453, 14.771], [0.031, 5.705, 14.787], [-0.016, 2.947, 14.777], [-0.035, 0.081, 14.714], [6.882, 12.874, 12.792], [6.882, 10.013, 12.792], [6.882, 7.152, 12.792], [6.882, 4.292, 12.792], [6.882, 1.43, 12.792], [4.13, 12.874, 12.792], [4.13, 10.013, 12.792], [4.13, 7.152, 12.792], [4.13, 4.292, 12.792], [4.13, 1.43, 12.792], [1.376, 12.874, 12.792], [1.376, 10.013, 12.792], [1.376, 7.152, 12.792], [1.376, 4.292, 12.792], [1.376, 1.43, 12.792], [0.0, 0.0, 10.837], [0.0, 11.444, 10.837], [0.0, 8.583, 10.837], [0.0, 5.722, 10.837], [0.0, 2.861, 10.837], [5.506, 0.0, 10.837], [5.506, 11.444, 10.837], [5.506, 8.583, 10.837], [5.506, 5.722, 10.837], [5.506, 2.861, 10.837], [2.753, 0.0, 10.837], [2.753, 11.444, 10.837], [2.753, 8.583, 10.837], [2.753, 5.722, 10.837], [2.753, 2.861, 10.837], [1.376, 1.43, 8.89], [1.376, 12.874, 8.89], [1.376, 10.013, 8.89], [1.376, 7.152, 8.89], [1.376, 4.292, 8.89], [6.882, 1.43, 8.89], [6.882, 12.874, 8.89], [6.882, 10.013, 8.89], [6.882, 7.152, 8.89], [6.882, 4.292, 8.89], [4.13, 1.43, 8.89], [4.13, 12.874, 8.89], [4.13, 10.013, 8.89], [4.13, 7.152, 8.89], [4.13, 4.292, 8.89], [2.753, 2.861, 7.0], [2.753, 0.0, 7.0], [2.753, 11.444, 7.0], [2.753, 8.583, 7.0], [2.753, 5.722, 7.0], [0.0, 2.861, 7.0], [0.0, 0.0, 7.0], [0.0, 11.444, 7.0], [0.0, 8.583, 7.0], [0.0, 5.722, 7.0], [5.506, 2.861, 7.0], [5.506, 0.0, 7.0], [5.506, 11.444, 7.0], [5.506, 8.583, 7.0], [5.506, 5.722, 7.0]]}, "structure_after_dft": {"cell_A": [[8.259, 0.0, 0.0], [0.0, 14.305, 0.0], [0.0, 0.0, 31.104]], "symbols": ["Bi", "Bi", "Se", "Se", "Se", "Bi", "Bi", "Se", "Se", "Se", "Bi", "Bi", "Se", "Se", "Se", "Bi", "Bi", "Se", "Se", "Se", "Bi", "Bi", "Se", "Se", "Se", "Bi", "Bi", "Se", "Se", "Se", "Bi", "Bi", "Se", "Se", "Se", "Bi", "Bi", "Se", "Se", "Se", "Pt", "Pt", "Pt", "Pt", "Pt", "Pt", "Pt", "Pt", "Pt", "Pt", "Pt", "Pt", "Pt", "Pt", "Pt", "Pt", "Pt", "Pt", "Pt", "Pt", "Pt", "Pt", "Pt", "Pt", "Pt", "Pt", "Pt", "Pt", "Pt", "Pt", "Pt", "Pt", "Pt", "Pt", "Pt", "Pt", "Pt", "Pt", "Pt", "Pt", "Pt", "Pt", "Pt", "Pt", "Pt", "Pt", "Pt", "Pt", "Pt", "Pt", "Pt", "Pt", "Pt", "Pt", "Pt", "Pt", "Pt", "Pt", "Pt", "Pt", "Pt", "Pt", "Pt", "Pt", "Pt", "Pt", "Pt", "Pt", "Pt", "Pt", "Pt", "Pt", "Pt", "Pt", "Pt"], "positions_A": [[6.091, 5.237, 22.65], [8.315, 6.752, 18.732], [6.123, 7.517, 20.731], [6.371, 5.489, 17.028], [8.229, 6.504, 24.134], [10.329, 5.305, 22.549], [12.36, 6.296, 18.711], [10.373, 7.622, 20.627], [10.165, 5.484, 17.012], [12.332, 6.394, 24.168], [8.229, 8.8, 22.56], [10.8, 10.253, 17.12], [8.213, 11.206, 20.379], [8.27, 9.018, 17.094], [10.261, 10.097, 24.057], [6.089, 12.351, 22.313], [8.073, 13.607, 18.87], [6.07, 14.806, 20.343], [5.928, 12.076, 17.08], [8.2, 13.571, 23.931], [12.35, 8.901, 22.475], [14.3, 9.976, 18.833], [12.303, 11.083, 20.551], [12.768, 8.395, 16.815], [14.448, 10.106, 24.016], [10.247, 12.398, 22.443], [12.403, 14.377, 17.016], [10.202, 14.774, 20.34], [9.417, 12.905, 16.085], [12.316, 13.502, 23.986], [8.185, 15.909, 22.37], [10.15, 17.332, 18.658], [8.232, 18.442, 20.558], [8.192, 16.175, 16.97], [10.223, 17.069, 24.01], [12.286, 15.941, 22.556], [14.541, 17.423, 18.636], [12.345, 18.347, 20.672], [12.373, 17.124, 16.702], [14.365, 16.997, 24.054], [5.518, 11.416, 14.773], [5.597, 8.57, 14.678], [5.499, 5.688, 14.733], [5.564, 2.841, 14.698], [5.51, 0.046, 14.711], [2.791, 11.425, 14.725], [2.739, 8.552, 14.809], [2.783, 5.738, 14.726], [2.685, 2.873, 14.692], [2.714, 0.065, 14.736], [-0.036, 11.322, 14.659], [0.034, 8.456, 14.771], [0.01, 5.713, 14.733], [-0.001, 2.979, 14.769], [-0.097, 0.125, 14.683], [6.882, 12.874, 12.75], [6.882, 10.013, 12.75], [6.882, 7.152, 12.75], [6.882, 4.292, 12.75], [6.882, 1.43, 12.75], [4.13, 12.874, 12.75], [4.13, 10.013, 12.75], [4.13, 7.152, 12.75], [4.13, 4.292, 12.75], [4.13, 1.43, 12.75], [1.376, 12.874, 12.75], [1.376, 10.013, 12.75], [1.376, 7.152, 12.75], [1.376, 4.292, 12.75], [1.376, 1.43, 12.75], [0.0, 0.0, 10.826], [0.0, 11.444, 10.826], [0.0, 8.583, 10.826], [0.0, 5.722, 10.826], [0.0, 2.861, 10.826], [5.506, 0.0, 10.826], [5.506, 11.444, 10.826], [5.506, 8.583, 10.826], [5.506, 5.722, 10.826], [5.506, 2.861, 10.826], [2.753, 0.0, 10.826], [2.753, 11.444, 10.826], [2.753, 8.583, 10.826], [2.753, 5.722, 10.826], [2.753, 2.861, 10.826], [1.376, 1.43, 8.919], [1.376, 12.874, 8.919], [1.376, 10.013, 8.919], [1.376, 7.152, 8.919], [1.376, 4.292, 8.919], [6.882, 1.43, 8.919], [6.882, 12.874, 8.919], [6.882, 10.013, 8.919], [6.882, 7.152, 8.919], [6.882, 4.292, 8.919], [4.13, 1.43, 8.919], [4.13, 12.874, 8.919], [4.13, 10.013, 8.919], [4.13, 7.152, 8.919], [4.13, 4.292, 8.919], [2.753, 2.861, 7.042], [2.753, 0.0, 7.042], [2.753, 11.444, 7.042], [2.753, 8.583, 7.042], [2.753, 5.722, 7.042], [0.0, 2.861, 7.042], [0.0, 0.0, 7.042], [0.0, 11.444, 7.042], [0.0, 8.583, 7.042], [0.0, 5.722, 7.042], [5.506, 2.861, 7.042], [5.506, 0.0, 7.042], [5.506, 11.444, 7.042], [5.506, 8.583, 7.042], [5.506, 5.722, 7.042]]}}, {"contact_thickness": "6 planes", "contact_strains": [0.0309, -0.008], "area_A2": 118.14, "weight": 0.5, "values": {"electron_barrier_eV": -0.582, "hole_barrier_eV": 1.353, "work_function_of_slab_underside_eV": 5.792, "vacuum_level_change_on_adding_sheet_eV": -0.763, "rigid_work_of_separation_J_per_m2": 2.381, "spacing_between_outer_planes_A": 2.102}, "largest_force_eV_per_A": 0.092, "structure_from_learned_potential": {"cell_A": [[8.259, 0.0, 0.0], [0.0, 14.305, 0.0], [0.0, 0.0, 33.063]], "symbols": ["Bi", "Bi", "Se", "Se", "Se", "Bi", "Bi", "Se", "Se", "Se", "Bi", "Bi", "Se", "Se", "Se", "Bi", "Bi", "Se", "Se", "Se", "Bi", "Bi", "Se", "Se", "Se", "Bi", "Bi", "Se", "Se", "Se", "Bi", "Bi", "Se", "Se", "Se", "Bi", "Bi", "Se", "Se", "Se", "Pt", "Pt", "Pt", "Pt", "Pt", "Pt", "Pt", "Pt", "Pt", "Pt", "Pt", "Pt", "Pt", "Pt", "Pt", "Pt", "Pt", "Pt", "Pt", "Pt", "Pt", "Pt", "Pt", "Pt", "Pt", "Pt", "Pt", "Pt", "Pt", "Pt", "Pt", "Pt", "Pt", "Pt", "Pt", "Pt", "Pt", "Pt", "Pt", "Pt", "Pt", "Pt", "Pt", "Pt", "Pt", "Pt", "Pt", "Pt", "Pt", "Pt", "Pt", "Pt", "Pt", "Pt", "Pt", "Pt", "Pt", "Pt", "Pt", "Pt", "Pt", "Pt", "Pt", "Pt", "Pt", "Pt", "Pt", "Pt", "Pt", "Pt", "Pt", "Pt", "Pt", "Pt", "Pt", "Pt", "Pt", "Pt", "Pt", "Pt", "Pt", "Pt", "Pt", "Pt", "Pt", "Pt", "Pt", "Pt", "Pt", "Pt"], "positions_A": [[0.496, 1.447, 24.344], [2.57, 2.684, 20.619], [0.552, 3.774, 22.364], [0.595, 1.192, 18.701], [2.6, 2.62, 25.906], [4.65, 1.471, 24.35], [6.714, 3.045, 19.103], [4.609, 3.794, 22.34], [4.06, 1.342, 18.15], [6.699, 2.593, 25.92], [2.58, 4.955, 24.272], [4.624, 6.338, 20.613], [2.614, 7.444, 22.53], [2.597, 5.155, 19.061], [4.664, 6.225, 25.932], [0.493, 8.618, 24.532], [2.561, 9.944, 20.653], [0.457, 10.964, 22.484], [0.537, 8.693, 19.085], [2.605, 9.865, 26.063], [6.715, 5.05, 24.412], [8.847, 6.349, 20.712], [6.74, 7.454, 22.599], [6.808, 5.787, 18.723], [8.759, 6.143, 25.953], [4.686, 8.642, 24.542], [6.61, 9.746, 20.536], [4.648, 11.201, 22.369], [4.428, 8.628, 18.868], [6.72, 9.834, 26.041], [2.561, 12.187, 24.47], [4.742, 13.403, 20.396], [2.571, 14.512, 22.281], [2.582, 12.182, 18.992], [4.627, 13.424, 25.956], [6.703, 12.278, 24.378], [8.662, 13.381, 20.582], [6.732, 14.569, 22.43], [6.754, 11.925, 18.754], [8.764, 13.41, 25.974], [5.45, 11.411, 16.694], [5.578, 8.592, 16.694], [5.44, 5.72, 16.668], [5.495, 2.9, 16.732], [5.533, -0.075, 16.695], [2.726, 11.313, 16.727], [2.785, 8.564, 16.743], [2.736, 5.808, 16.734], [2.719, 2.945, 16.671], [2.719, -0.115, 16.67], [0.002, 11.407, 16.714], [0.034, 8.578, 16.718], [0.026, 5.731, 16.688], [0.021, 2.96, 16.804], [-0.011, -0.094, 16.676], [6.882, 12.874, 14.75], [6.882, 10.013, 14.75], [6.882, 7.152, 14.75], [6.882, 4.292, 14.75], [6.882, 1.43, 14.75], [4.13, 12.874, 14.75], [4.13, 10.013, 14.75], [4.13, 7.152, 14.75], [4.13, 4.292, 14.75], [4.13, 1.43, 14.75], [1.376, 12.874, 14.75], [1.376, 10.013, 14.75], [1.376, 7.152, 14.75], [1.376, 4.292, 14.75], [1.376, 1.43, 14.75], [0.0, 0.0, 12.792], [0.0, 11.444, 12.792], [0.0, 8.583, 12.792], [0.0, 5.722, 12.792], [0.0, 2.861, 12.792], [5.506, 0.0, 12.792], [5.506, 11.444, 12.792], [5.506, 8.583, 12.792], [5.506, 5.722, 12.792], [5.506, 2.861, 12.792], [2.753, 0.0, 12.792], [2.753, 11.444, 12.792], [2.753, 8.583, 12.792], [2.753, 5.722, 12.792], [2.753, 2.861, 12.792], [1.376, 1.43, 10.838], [1.376, 12.874, 10.838], [1.376, 10.013, 10.838], [1.376, 7.152, 10.838], [1.376, 4.292, 10.838], [6.882, 1.43, 10.838], [6.882, 12.874, 10.838], [6.882, 10.013, 10.838], [6.882, 7.152, 10.838], [6.882, 4.292, 10.838], [4.13, 1.43, 10.838], [4.13, 12.874, 10.838], [4.13, 10.013, 10.838], [4.13, 7.152, 10.838], [4.13, 4.292, 10.838], [2.753, 2.861, 8.89], [2.753, 0.0, 8.89], [2.753, 11.444, 8.89], [2.753, 8.583, 8.89], [2.753, 5.722, 8.89], [0.0, 2.861, 8.89], [0.0, 0.0, 8.89], [0.0, 11.444, 8.89], [0.0, 8.583, 8.89], [0.0, 5.722, 8.89], [5.506, 2.861, 8.89], [5.506, 0.0, 8.89], [5.506, 11.444, 8.89], [5.506, 8.583, 8.89], [5.506, 5.722, 8.89], [4.13, 4.292, 7.0], [4.13, 1.43, 7.0], [4.13, 12.874, 7.0], [4.13, 10.013, 7.0], [4.13, 7.152, 7.0], [1.376, 4.292, 7.0], [1.376, 1.43, 7.0], [1.376, 12.874, 7.0], [1.376, 10.013, 7.0], [1.376, 7.152, 7.0], [6.882, 4.292, 7.0], [6.882, 1.43, 7.0], [6.882, 12.874, 7.0], [6.882, 10.013, 7.0], [6.882, 7.152, 7.0]]}, "structure_after_dft": {"cell_A": [[8.259, 0.0, 0.0], [0.0, 14.305, 0.0], [0.0, 0.0, 33.063]], "symbols": ["Bi", "Bi", "Se", "Se", "Se", "Bi", "Bi", "Se", "Se", "Se", "Bi", "Bi", "Se", "Se", "Se", "Bi", "Bi", "Se", "Se", "Se", "Bi", "Bi", "Se", "Se", "Se", "Bi", "Bi", "Se", "Se", "Se", "Bi", "Bi", "Se", "Se", "Se", "Bi", "Bi", "Se", "Se", "Se", "Pt", "Pt", "Pt", "Pt", "Pt", "Pt", "Pt", "Pt", "Pt", "Pt", "Pt", "Pt", "Pt", "Pt", "Pt", "Pt", "Pt", "Pt", "Pt", "Pt", "Pt", "Pt", "Pt", "Pt", "Pt", "Pt", "Pt", "Pt", "Pt", "Pt", "Pt", "Pt", "Pt", "Pt", "Pt", "Pt", "Pt", "Pt", "Pt", "Pt", "Pt", "Pt", "Pt", "Pt", "Pt", "Pt", "Pt", "Pt", "Pt", "Pt", "Pt", "Pt", "Pt", "Pt", "Pt", "Pt", "Pt", "Pt", "Pt", "Pt", "Pt", "Pt", "Pt", "Pt", "Pt", "Pt", "Pt", "Pt", "Pt", "Pt", "Pt", "Pt", "Pt", "Pt", "Pt", "Pt", "Pt", "Pt", "Pt", "Pt", "Pt", "Pt", "Pt", "Pt", "Pt", "Pt", "Pt", "Pt", "Pt", "Pt"], "positions_A": [[0.558, 0.942, 24.251], [2.55, 2.195, 20.817], [0.546, 3.39, 22.278], [0.419, 0.673, 19.008], [2.668, 2.169, 25.862], [4.711, 0.995, 24.369], [6.884, 2.958, 18.971], [4.678, 3.372, 22.275], [3.909, 1.472, 18.029], [6.781, 2.097, 25.91], [2.656, 4.508, 24.299], [4.615, 5.949, 20.574], [2.697, 7.044, 22.492], [2.658, 4.755, 18.924], [4.695, 5.669, 25.938], [0.555, 8.141, 24.578], [2.763, 9.674, 20.676], [0.555, 10.41, 22.642], [0.779, 8.405, 19.018], [2.693, 9.407, 26.071], [6.756, 4.543, 24.481], [9.006, 6.017, 20.59], [6.817, 6.949, 22.613], [6.848, 5.71, 18.647], [8.836, 5.596, 25.983], [4.793, 8.213, 24.485], [6.74, 9.184, 20.627], [4.82, 10.544, 22.571], [4.51, 8.358, 18.867], [6.796, 9.301, 26.1], [2.677, 11.697, 24.495], [5.271, 13.17, 19.109], [2.677, 14.087, 22.308], [2.737, 11.93, 19.025], [4.711, 12.994, 25.984], [6.807, 11.804, 24.411], [8.76, 12.875, 20.76], [6.775, 13.991, 22.485], [7.204, 11.279, 18.742], [8.903, 13.007, 25.958], [5.489, 11.414, 16.763], [5.563, 8.597, 16.669], [5.432, 5.728, 16.639], [5.47, 2.924, 16.687], [5.534, -0.017, 16.691], [2.78, 11.319, 16.718], [2.77, 8.569, 16.699], [2.745, 5.83, 16.72], [2.654, 2.982, 16.628], [2.709, -0.118, 16.614], [0.09, 11.431, 16.624], [0.012, 8.538, 16.702], [0.056, 5.7, 16.654], [0.007, 2.91, 16.673], [0.001, -0.032, 16.722], [6.882, 12.874, 14.701], [6.882, 10.013, 14.701], [6.882, 7.152, 14.701], [6.882, 4.292, 14.701], [6.882, 1.43, 14.701], [4.13, 12.874, 14.701], [4.13, 10.013, 14.701], [4.13, 7.152, 14.701], [4.13, 4.292, 14.701], [4.13, 1.43, 14.701], [1.376, 12.874, 14.701], [1.376, 10.013, 14.701], [1.376, 7.152, 14.701], [1.376, 4.292, 14.701], [1.376, 1.43, 14.701], [0.0, 0.0, 12.769], [0.0, 11.444, 12.769], [0.0, 8.583, 12.769], [0.0, 5.722, 12.769], [0.0, 2.861, 12.769], [5.506, 0.0, 12.769], [5.506, 11.444, 12.769], [5.506, 8.583, 12.769], [5.506, 5.722, 12.769], [5.506, 2.861, 12.769], [2.753, 0.0, 12.769], [2.753, 11.444, 12.769], [2.753, 8.583, 12.769], [2.753, 5.722, 12.769], [2.753, 2.861, 12.769], [1.376, 1.43, 10.853], [1.376, 12.874, 10.853], [1.376, 10.013, 10.853], [1.376, 7.152, 10.853], [1.376, 4.292, 10.853], [6.882, 1.43, 10.853], [6.882, 12.874, 10.853], [6.882, 10.013, 10.853], [6.882, 7.152, 10.853], [6.882, 4.292, 10.853], [4.13, 1.43, 10.853], [4.13, 12.874, 10.853], [4.13, 10.013, 10.853], [4.13, 7.152, 10.853], [4.13, 4.292, 10.853], [2.753, 2.861, 8.945], [2.753, 0.0, 8.945], [2.753, 11.444, 8.945], [2.753, 8.583, 8.945], [2.753, 5.722, 8.945], [0.0, 2.861, 8.945], [0.0, 0.0, 8.945], [0.0, 11.444, 8.945], [0.0, 8.583, 8.945], [0.0, 5.722, 8.945], [5.506, 2.861, 8.945], [5.506, 0.0, 8.945], [5.506, 11.444, 8.945], [5.506, 8.583, 8.945], [5.506, 5.722, 8.945], [4.13, 4.292, 7.064], [4.13, 1.43, 7.064], [4.13, 12.874, 7.064], [4.13, 10.013, 7.064], [4.13, 7.152, 7.064], [1.376, 4.292, 7.064], [1.376, 1.43, 7.064], [1.376, 12.874, 7.064], [1.376, 10.013, 7.064], [1.376, 7.152, 7.064], [6.882, 4.292, 7.064], [6.882, 1.43, 7.064], [6.882, 12.874, 7.064], [6.882, 10.013, 7.064], [6.882, 7.152, 7.064]]}}], "notes_on_the_results": {"notes": ["in the first cell, the atoms of the sheet's lowest plane lie from 1.36 to 2.37 Å over the contact's top plane, and the barriers are means over places that differ by up to 0.35 eV", "in the second cell, the atoms of the sheet's lowest plane lie from 1.35 to 2.34 Å over the contact's top plane, and the barriers are means over places that differ by up to 0.35 eV", "in the slab's own method the sheet's conduction edge lies at −0.07 eV from the Fermi level, so with 0.1 eV of smearing electrons enter that band and hold the Fermi level there; the electron barrier uses HSE06's edge with its spin–orbit shift, which lies at −0.51 eV from that one", "a negative electron barrier means that there is none, and its size is overstated, by up to 0.51 eV, since in the slab's own method, which has no spin–orbit coupling, that band begins to fill so much later", "a bond in the sheet has changed by over 10%, so the barriers only say where the free sheet's edges would lie"]}, "run_times": ["starting structure from the learned potential PET-MAD, 2 runs (115 to 130 atoms): 113 to 133 s each on 16 vCPUs (AMD EPYC, Intel Xeon).", "r²SCAN+rVV10 relaxation in our DFT code, 2 runs (115 to 130 atoms): 2,616 to 4,566 s each on 60 vCPUs (AMD EPYC).", "r²SCAN+rVV10 single point in our DFT code, 2 runs (115 to 130 atoms): 668 to 784 s each on 60 vCPUs (Intel Xeon).", "r²SCAN+rVV10 single points on the whole and its two parts in our DFT code, 2 runs (115 to 130 atoms): 161 to 237 s each on 60 vCPUs (AMD EPYC).", "HSE06 run on the free sheet of Bi₂Se₃ for its spin–orbit shifts, without the coupling, started from r²SCAN, in our DFT code (5 atoms): 58 s on 16 vCPUs (Intel Xeon).", "HSE06 run on the free sheet of Bi₂Se₃ for its spin–orbit shifts, with the coupling, started from r²SCAN, in our DFT code (5 atoms): 725 s on 16 vCPUs (Intel Xeon)."]}